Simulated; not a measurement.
{"formula": "VF3", "space_group": "C2/c", "property": "orbital make-up of the electronic states", "method": {"name": "r²SCAN+U (U = 1 eV on V), with Löwdin's projections of the states", "program": "our DFT code", "known_error": "In our tests on eleven compounds of Cr to Ni, VASP's U, which acts on other orbitals than our DFT code's, gave the d states 1 to 9 points more of the valence edge, in one made the lowest empty state another band's, and moved the d states' centre up by up to 0.4 eV and the anion's p down by up to 0.6 in the five where those were compared, while another choice of orbitals often changes a share by 10 to 60% of itself."}, "notes": ["Our DFT code projects the states on free atoms' orbitals, made orthogonal by Löwdin's method, and our own script averages over energy, so counts and shares are approximate.", "A shell's centre is the mean energy of the middle 80% of its filled states, over all its element's atoms, and its marks are the means around their 10% and 90% points. Its count includes its share of the bonds, so a formally empty shell has one too.", "What a shell has below the lowest energy that is counted, as in the 2s bands of N, O and F, is left out, so its count can be short.", "Energies are from the valence-band top, and states are counted down to −12 eV. A shell may have gaps between its marks, so its centre is a mean and needn't be a level. Weight in a distant band can pull a mark far out, and the centre too.", "The U lowers the filled states of the shell that it acts on and raises the empty ones, so these figures depend on its size.", "The shares of the highest filled and the lowest empty state are means over any states that are degenerate with them. Those within 0.3 eV can differ, since a flatter band nearby can outweigh that state.", "The rest of the states lies in shells that aren't named, such as most elements' outer s, or in no orbital, as between the atoms. Most metals' empty p shells aren't projected on, so their neighbours' counts and shares take in part of that weight.", "The remaining notes are on the crystal's structure and ground state.", "The crystal's structure is within 0.1 Å of space group R-3c.", "In our tests on five chlorides and bromides, the gap in r²SCAN with a U was up to 1.5 eV too narrow. We have tested no fluoride, whose gap may be several eV too narrow.", "r²SCAN+U can choose the wrong magnetic order, or give one to a crystal that really has none."], "caution": "The crystal's structure or ground state is in some doubt; see the notes after the results.", "structure": {"cell": {"a": 8.758, "b": 5.115, "c": 5.327, "beta": 122.7}, "sites": [["V", "4c", 0.25, 0.25, 0], ["F", "4e", 0, 0.636, 0.25], ["F", "8f", 0.1936, 0.0658, 0.2527]], "relaxed_in": "r²SCAN+U (U = 1 eV on V)", "starting_structure": "a calculated one from the Materials Project"}, "values": {"filled_shells": {"V 3d": {"electrons_per_atom": 2.9, "centre_eV": -2.63, "lower_mark_eV": -6.7, "upper_mark_eV": -0.2}, "F 2p": {"electrons_per_atom": 5.6, "centre_eV": -5.16, "lower_mark_eV": -6.8, "upper_mark_eV": -4.0}}, "shares_within_0.3_eV_of_the_valence_band_top_percent": {"V 3d": 79, "F 2p": 19, "the rest": 2}, "shares_within_0.3_eV_of_the_conduction_band_bottom_percent": {"V 3d": 88, "F 2p": 11, "the rest": 1}, "shares_of_the_highest_filled_state_percent": {"V 3d": 78, "F 2p": 19, "the rest": 3}, "shares_of_the_lowest_empty_state_percent": {"V 3d": 89, "F 2p": 9, "the rest": 2}, "other_spins_edge_below_the_valence_band_top_eV": 3.79, "other_spins_edge_above_the_conduction_band_bottom_eV": 1.21, "top_and_bottom_have_opposite_spins": false}, "ground_state": {"method": "r²SCAN+U", "program": "our DFT code", "energy_above_hull_meV_per_atom": 0, "magnetic_order": "ferromagnetic"}, "notes_on_the_results": {"notes": ["The remaining notes are on the crystal's structure and ground state.", "The electrons with a U may settle in several states, and this is the lowest that a search found in this cell."]}, "run_times": {"this_property": ["Our DFT code, r²SCAN+U single point with density of states (8 atoms, 6×6×6 k-mesh, 13×13×13 k-mesh for the density of states, spin-polarised): 30 s on 16 vCPUs (AMD EPYC)."]}}